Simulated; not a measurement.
{"series": "Ions by the loss of Cl from ZrCl(NMe2)ₙ, in the gas", "what_changes": "the number of NMe2 ligands, n", "about": "These values are gathered from the members' own records, and the series may have further members that aren't given here. A pair of members is compared in the methods that have both. The methods disagree on it if two put it in opposite orders, each by more than any stated margin, and it's otherwise too close to tell if one is within that margin. Signs are counted likewise. A percentage is null where the mean size is within the margin. Agreement between methods doesn't show that they're right.", "quantities": [{"quantity": "the threshold at 0 K of dissociative attachment, with the electron on what is lost, in eV", "methods_and_checks": ["A threshold is the least energy that an electron has to bring for the parts at rest, with no barrier or resonance calculated, and a negative one means that the step gives out energy. Single points in PySCF, in a triple-zeta basis with diffuse functions (quadruple zeta for CCSD(T)), on ωB97X-D3(BJ) structures, with a shared spin–orbit shift and, unless the value is vertical, zero-point energy. A member may never have been made. Each ion has the lowest form that any start reached. Other isomers weren't searched for, and may lie lower. Thresholds of attachment aren't checked against measurements."], "members": [{"member": "e⁻ + ZrCl → Zr + Cl⁻", "note": "The doublet of ZrCl lies too close to its quartet to be sure of its spin. One determinant may give only part of the spin–orbit lowering of the free Zr, so thresholds that produce it may be too high.", "ωB97M-V": 1.05, "PBE0-D3(BJ)": 1.49, "r²SCAN-D4": 1.52, "B2GP-PLYP-D3(BJ)": 1.11, "CCSD(T)": 0.96}, {"member": "e⁻ + ZrCl(NMe2) → Zr(NMe2) + Cl⁻", "note": "The methods disagree on the spin of ZrCl(NMe2): the singlet is lower in ωB97M-V, by up to 0.02 eV. The relaxed ZrCl(NMe2) is taken as the triplet in every method. The methods disagree on the spin of Zr(NMe2): the quartet is lower in r²SCAN-D4, by up to 0.06 eV. The relaxed Zr(NMe2) is taken as the doublet in every method.", "ωB97M-V": 1.59, "PBE0-D3(BJ)": 1.89, "r²SCAN-D4": 1.93, "B2GP-PLYP-D3(BJ)": 1.76, "CCSD(T)": 1.56}, {"member": "e⁻ + ZrCl(NMe2)2 → Zr(NMe2)2 + Cl⁻", "note": "The methods disagree on the spin of Zr(NMe2)2: the triplet is lower in r²SCAN-D4, by up to 0.03 eV. The relaxed Zr(NMe2)2 is taken as the singlet in every method. In ωB97M-V, Zr(NMe2)2 is a mixture of spins (⟨S²⟩ is 0.52, against 0.00 for a pure singlet), and no energy is corrected for that.", "ωB97M-V": 1.87, "PBE0-D3(BJ)": 1.93, "r²SCAN-D4": 1.92, "B2GP-PLYP-D3(BJ)": 2.04}], "agreement": {"margin": 0.05, "all methods": {"on_each_member's_sign": {"agree": 3, "disagree": 0}, "on_each_pair's_order": {"agree": 2, "disagree": 0, "too_close_to_tell": 1}}, "PBE0-D3(BJ) against ωB97M-V": {"on_each_member's_sign": {"agree": 3, "disagree": 0}, "on_each_pair's_order": {"agree": 2, "disagree": 0, "too_close_to_tell": 1}, "mean_difference": 0.267, "mean_absolute_difference_as_percent_of_the_mean_size": 17.7, "mean_absolute_difference_in_changes_between_members_as_percent_of_their_mean_size": 46.3}, "r²SCAN-D4 against ωB97M-V": {"on_each_member's_sign": {"agree": 3, "disagree": 0}, "on_each_pair's_order": {"agree": 2, "disagree": 0, "too_close_to_tell": 1}, "mean_difference": 0.287, "mean_absolute_difference_as_percent_of_the_mean_size": 19.1, "mean_absolute_difference_in_changes_between_members_as_percent_of_their_mean_size": 51.2}, "B2GP-PLYP-D3(BJ) against ωB97M-V": {"on_each_member's_sign": {"agree": 3, "disagree": 0}, "on_each_pair's_order": {"agree": 3, "disagree": 0}, "mean_difference": 0.133, "mean_absolute_difference_as_percent_of_the_mean_size": 8.9, "mean_absolute_difference_in_changes_between_members_as_percent_of_their_mean_size": 13.4}, "CCSD(T) against ωB97M-V": {"on_each_member's_sign": {"agree": 2, "disagree": 0}, "on_each_pair's_order": {"agree": 1, "disagree": 0}, "mean_difference": -0.06, "mean_absolute_difference_as_percent_of_the_mean_size": 4.5, "mean_absolute_difference_in_changes_between_members_as_percent_of_their_mean_size": 11.1}}}, {"quantity": "the threshold at 0 K of dissociative ionisation, in eV", "methods_and_checks": ["A threshold is the least energy that an electron has to bring for the parts at rest, with no barrier or resonance calculated, and a negative one means that the step gives out energy. Single points in PySCF, in a triple-zeta basis with diffuse functions (quadruple zeta for CCSD(T)), on ωB97X-D3(BJ) structures, with a shared spin–orbit shift and, unless the value is vertical, zero-point energy. A member may never have been made. Each ion has the lowest form that any start reached. Other isomers weren't searched for, and may lie lower. The check that follows covers only the members that are marked as within it. On 16 measured thresholds of dissociative ionisation (of halomethanes, three hydrides and three carbonyls), ωB97M-V is off by a mean of 0.25 eV (2.1%), which passes the limit of 3% that was set beforehand, as do its trends."], "members": [{"member": "e⁻ + ZrCl → Zr⁺ + Cl + 2 e⁻", "note": "The doublet of ZrCl lies too close to its quartet to be sure of its spin. One determinant may give only part of the spin–orbit lowering of the free Zr⁺, so thresholds that produce it may be too high.", "ωB97M-V": 11.2, "PBE0-D3(BJ)": 11.33, "r²SCAN-D4": 11.45, "B2GP-PLYP-D3(BJ)": 11.14, "CCSD(T)": 11.11}, {"member": "e⁻ + ZrCl(NMe2) → Zr(NMe2)⁺ (rearranged) + Cl + 2 e⁻", "note": "Zr(NMe2)⁺ has 1 new Zr–C contact at a bonding distance (2.59 Å) and 1 new Zr–H contact at a bonding distance (2.32 Å). So this value isn't comparable with an intact ion's. The methods disagree on the spin of ZrCl(NMe2): the singlet is lower in ωB97M-V, by up to 0.02 eV. The relaxed ZrCl(NMe2) is taken as the triplet in every method.", "ωB97M-V": 10.92, "PBE0-D3(BJ)": 10.91, "r²SCAN-D4": 10.99, "B2GP-PLYP-D3(BJ)": 10.92, "CCSD(T)": 10.95}, {"member": "e⁻ + ZrCl(NMe2)2 → Zr(NMe2)2⁺ + Cl + 2 e⁻", "ωB97M-V": 10.94, "PBE0-D3(BJ)": 10.86, "r²SCAN-D4": 10.91, "B2GP-PLYP-D3(BJ)": 10.87}], "agreement": {"margin": 0.05, "all methods": {"on_each_member's_sign": {"agree": 3, "disagree": 0}, "on_each_pair's_order": {"agree": 2, "disagree": 0, "too_close_to_tell": 1}}, "PBE0-D3(BJ) against ωB97M-V": {"on_each_member's_sign": {"agree": 3, "disagree": 0}, "on_each_pair's_order": {"agree": 2, "disagree": 0, "too_close_to_tell": 1}, "mean_difference": 0.0133, "mean_absolute_difference_as_percent_of_the_mean_size": 0.7, "mean_absolute_difference_in_changes_between_members_as_percent_of_their_mean_size": 75.0}, "r²SCAN-D4 against ωB97M-V": {"on_each_member's_sign": {"agree": 3, "disagree": 0}, "on_each_pair's_order": {"agree": 2, "disagree": 0, "too_close_to_tell": 1}, "mean_difference": 0.0967, "mean_absolute_difference_as_percent_of_the_mean_size": 1.1, "mean_absolute_difference_in_changes_between_members_as_percent_of_their_mean_size": 100.0}, "B2GP-PLYP-D3(BJ) against ωB97M-V": {"on_each_member's_sign": {"agree": 3, "disagree": 0}, "on_each_pair's_order": {"agree": 2, "disagree": 0, "too_close_to_tell": 1}, "mean_difference": -0.0433, "mean_absolute_difference_as_percent_of_the_mean_size": 0.4, "mean_absolute_difference_in_changes_between_members_as_percent_of_their_mean_size": 25.0}, "CCSD(T) against ωB97M-V": {"on_each_member's_sign": {"agree": 2, "disagree": 0}, "on_each_pair's_order": {"agree": 1, "disagree": 0}, "mean_difference": -0.03, "mean_absolute_difference_as_percent_of_the_mean_size": 0.5, "mean_absolute_difference_in_changes_between_members_as_percent_of_their_mean_size": 42.9}}}, {"quantity": "the threshold at 0 K of dissociative attachment, with the electron on what remains, in eV", "methods_and_checks": ["A threshold is the least energy that an electron has to bring for the parts at rest, with no barrier or resonance calculated, and a negative one means that the step gives out energy. Single points in PySCF, in a triple-zeta basis with diffuse functions (quadruple zeta for CCSD(T)), on ωB97X-D3(BJ) structures, with a shared spin–orbit shift and, unless the value is vertical, zero-point energy. A member may never have been made. Each ion has the lowest form that any start reached. Other isomers weren't searched for, and may lie lower. Thresholds of attachment aren't checked against measurements."], "members": [{"member": "e⁻ + ZrCl → Zr⁻ + Cl", "note": "The doublet of ZrCl lies too close to its quartet to be sure of its spin. One determinant may give only part of the spin–orbit lowering of the free Zr⁻, so thresholds that produce it may be too high.", "ωB97M-V": 4.35, "PBE0-D3(BJ)": 4.4, "r²SCAN-D4": 4.42, "B2GP-PLYP-D3(BJ)": 4.43, "CCSD(T)": 4.17}, {"member": "e⁻ + ZrCl(NMe2) → Zr(NMe2)⁻ + Cl", "note": "The methods disagree on the spin of ZrCl(NMe2): the singlet is lower in ωB97M-V, by up to 0.02 eV. The relaxed ZrCl(NMe2) is taken as the triplet in every method. In the reference determinant of B2GP-PLYP-D3(BJ), Zr(NMe2)⁻ is a mixture of spins (⟨S²⟩ is 2.20, against 2.00 for a pure triplet), which makes B2GP-PLYP-D3(BJ) less sure.", "ωB97M-V": 4.75, "PBE0-D3(BJ)": 4.85, "r²SCAN-D4": 4.92, "B2GP-PLYP-D3(BJ)": 4.94, "CCSD(T)": 4.66}, {"member": "e⁻ + ZrCl(NMe2)2 → Zr(NMe2)2⁻ + Cl", "note": "In the reference determinant of B2GP-PLYP-D3(BJ), Zr(NMe2)2⁻ is a mixture of spins (⟨S²⟩ is 0.98, against 0.75 for a pure doublet), which makes B2GP-PLYP-D3(BJ) less sure.", "ωB97M-V": 5.1, "PBE0-D3(BJ)": 5.14, "r²SCAN-D4": 5.18, "B2GP-PLYP-D3(BJ)": 5.22}], "agreement": {"margin": 0.05, "all methods": {"on_each_member's_sign": {"agree": 3, "disagree": 0}, "on_each_pair's_order": {"agree": 3, "disagree": 0}}, "PBE0-D3(BJ) against ωB97M-V": {"on_each_member's_sign": {"agree": 3, "disagree": 0}, "on_each_pair's_order": {"agree": 3, "disagree": 0}, "mean_difference": 0.0633, "mean_absolute_difference_as_percent_of_the_mean_size": 1.3, "mean_absolute_difference_in_changes_between_members_as_percent_of_their_mean_size": 8.0}, "r²SCAN-D4 against ωB97M-V": {"on_each_member's_sign": {"agree": 3, "disagree": 0}, "on_each_pair's_order": {"agree": 3, "disagree": 0}, "mean_difference": 0.107, "mean_absolute_difference_as_percent_of_the_mean_size": 2.3, "mean_absolute_difference_in_changes_between_members_as_percent_of_their_mean_size": 13.3}, "B2GP-PLYP-D3(BJ) against ωB97M-V": {"on_each_member's_sign": {"agree": 3, "disagree": 0}, "on_each_pair's_order": {"agree": 3, "disagree": 0}, "mean_difference": 0.13, "mean_absolute_difference_as_percent_of_the_mean_size": 2.7, "mean_absolute_difference_in_changes_between_members_as_percent_of_their_mean_size": 14.7}, "CCSD(T) against ωB97M-V": {"on_each_member's_sign": {"agree": 2, "disagree": 0}, "on_each_pair's_order": {"agree": 1, "disagree": 0}, "mean_difference": -0.135, "mean_absolute_difference_as_percent_of_the_mean_size": 3.0, "mean_absolute_difference_in_changes_between_members_as_percent_of_their_mean_size": 22.5}}}]}